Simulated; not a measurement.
{"formula": "VTeSe4", "space_group": "P-1", "property": "magnetic moments under pressure", "method": {"name": "r²SCAN+rVV10, from cells of slightly less and more volume with the shape and atoms relaxed, at 0 K", "program": "dft", "known_error": "In our tests of r²SCAN on three strongly magnetic metals, the net moment's fall with pressure was within 12% of the measured one in two of them, but three times too small in YFe₂, and in 29 crystals whose d ln m/d ln V was 1 or more, another meta-GGA found no magnetic order in half, and typically differed by a factor of two in the rest."}, "notes": ["Its molecules, chains or layers are only weakly bound to one another, so the modulus, and any slope per GPa, is rough.", "The values leave out spin–orbit coupling.", "The remaining notes are on the crystal's structure and ground state.", "Without a U, r²SCAN+rVV10 can turn an insulating sulfide or selenide with moments into a metal, as r²SCAN did GaV₄S₈ in our tests, though most such metals had no gap in HSE06 either.", "r²SCAN+rVV10 can give a metal moments that are too large, or that the real one lacks, and can choose the wrong order."], "structure": {"cell": {"a": 6.423, "b": 6.941, "c": 7.3, "alpha": 100.9, "beta": 103.66, "gamma": 102.07}, "sites": [["V", "2i", 0.2741, 0.5038, 0.4982], ["Te", "2i", 0.198, 0.9537, 0.0549], ["Se", "2i", 0.032, 0.3871, 0.7249], ["Se", "2i", 0.0946, 0.7892, 0.6069], ["Se", "2i", 0.3965, 0.393, 0.1987], ["Se", "2i", 0.4658, 0.2463, 0.6059]], "relaxed_in": "r²SCAN+rVV10", "starting_structure": "a calculated one from the Alexandria database"}, "values": {"log_moment_slope_with_log_volume": 1.39, "hydrostatic_bulk_modulus_GPa": 21.6}, "ground_state": {"method": "r²SCAN+rVV10", "program": "dft", "energy_above_hull_meV_per_atom": 79, "magnetic_order": "antiferromagnetic"}, "notes_on_the_results": {"notes": ["With 2% less and more volume (steps of 0.02 in ln V), and the shape and atoms relaxed, in the same magnetic order, the pressure changes by +0.46 and −0.40 GPa, which is a bulk modulus of 21.6 GPa. Each 1% of volume changes a by 0.13%, b by 0.41% and c by 0.54%, and the angles too.", "The integral of the spin density's size, which is 0.26 μB per atom, changes by −2.80% when squeezed and by +2.78% when stretched, so d ln m/d ln V is 1.39."]}, "run_times": {"this_property": ["r²SCAN+rVV10 relaxation in a fixed cell, 11 runs (24 atoms, 160 k-points, spin-polarised): from 95 s (1 step) to 5.5 min (8 steps) on 16 vCPUs (AMD EPYC), summing to 38 min."]}}